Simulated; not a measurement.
{"material": "amorphous Zn₇₄Sn₂₆ oxide", "nominal_atomic_percent": {"O": 55.75, "Sn": 11.5, "Zn": 32.74}, "how_its_cells_were_made": "The learned potential PET-MAD-S 1.6 cooled 6 melts of about 100 atoms (starting temperature 3000 to 3600 K) at 66 to 240 K/ps, with its pressure corrected to DFT's, to 45% of their starting temperature, and then to 300 K in a few ps. VASP, in r²SCAN+rVV10 without spin, then relaxed each glass's atoms and volume at 0 K. Springs kept the hot anions from pairing. So fast a quench leaves more disorder than a real glass has, and the composition may really crystallise or unmix.", "cell": "Number 4 of 6. One cell's values scatter about the glass's.", "atoms_in_the_cell": {"O": 57, "Sn": 12, "Zn": 33}, "structure": {"method": "A learned potential's quench, last relaxed in r²SCAN+rVV10 by our DFT code.", "cubic_cell_side_angstrom": 10.713, "positions_angstrom": {"O": [[1.92, 5.63, 8.62], [8.77, 2.63, 1.95], [5.55, 9.73, 2.88], [7.95, 0.88, 10.37], [5.06, 5.83, 9.23], [9.85, 7.94, 3.26], [3.98, 4.21, 3.57], [1.81, 4.41, 5.76], [5.69, 1.73, 4.73], [4.94, 8.29, 7.85], [10.5, 7.77, 0.52], [7.86, 6.71, 10.51], [4.13, 5.93, 6.59], [8.02, 1.91, 7.19], [3.79, 0.65, 10.31], [0.81, 3.39, 2.84], [9.65, 5.48, 7.88], [5.7, 2.83, 9.72], [8.84, 3.5, 10.03], [10.48, 8.19, 8.44], [1.02, 5.04, 0.47], [6.97, 7.07, 2.63], [5.7, 9.29, 5.51], [5.54, 0.25, 7.92], [9.52, 5.49, 2.23], [2.42, 8.33, 7.22], [6.43, 4.31, 1.21], [1.39, 9.99, 10.08], [4.47, 6.81, 3.87], [10.23, 1.39, 4.58], [1.89, 6.1, 3.31], [7.14, 4.42, 6.91], [4.56, 6.16, 1.26], [2.65, 8.96, 1.79], [3.0, 9.79, 4.75], [4.58, 2.98, 7.09], [0.39, 10.12, 6.14], [0.5, 2.07, 0.32], [8.03, 10.45, 3.09], [9.56, 4.66, 4.78], [3.34, 3.51, 0.68], [8.16, 7.47, 5.73], [0.53, 10.7, 2.65], [2.44, 2.57, 8.76], [2.84, 0.22, 7.59], [6.1, 1.37, 1.49], [8.29, 10.29, 5.75], [3.18, 1.24, 2.62], [5.53, 9.02, 0.23], [0.45, 6.84, 5.7], [10.25, 0.39, 8.4], [2.9, 7.64, 10.07], [2.24, 1.86, 5.12], [7.68, 9.32, 8.52], [8.37, 9.13, 0.8], [10.65, 2.73, 6.84], [6.84, 4.59, 4.13]], "Sn": [[4.35, 1.7, 8.61], [1.09, 9.66, 8.08], [6.82, 10.21, 1.39], [3.19, 5.55, 4.89], [3.99, 9.6, 6.57], [3.5, 6.9, 8.31], [9.66, 0.92, 6.5], [8.77, 7.28, 1.58], [1.33, 0.19, 4.55], [5.65, 5.37, 2.77], [10.63, 6.18, 3.92], [7.27, 2.66, 0.41]], "Zn": [[4.83, 4.48, 10.63], [9.42, 1.02, 2.84], [8.89, 9.07, 4.42], [10.32, 3.84, 1.13], [6.62, 0.15, 4.46], [5.89, 7.03, 0.02], [7.74, 5.62, 5.53], [4.27, 1.85, 1.11], [3.39, 9.41, 10.68], [3.96, 2.27, 4.2], [9.08, 8.67, 9.72], [5.82, 9.38, 9.13], [3.71, 10.11, 2.93], [0.39, 3.24, 4.78], [7.45, 0.6, 8.48], [6.4, 2.73, 6.13], [2.03, 4.06, 9.89], [5.39, 4.7, 7.66], [0.76, 9.27, 1.26], [1.4, 1.74, 2.02], [9.77, 1.55, 9.88], [2.04, 2.68, 6.88], [1.11, 6.78, 10.23], [9.7, 7.33, 6.93], [2.27, 4.45, 2.05], [8.74, 5.37, 9.54], [7.17, 8.85, 6.73], [8.97, 3.7, 7.4], [1.85, 1.15, 10.01], [3.24, 7.23, 2.16], [0.77, 5.42, 7.09], [8.44, 4.02, 3.24], [5.89, 8.14, 3.93]]}}, "density": {"method": "The volume that VASP's r²SCAN+rVV10 gave after the learned potential's quench.", "known_error": "It was 4% from the measured density (root mean square) in 45 oxide glasses and dense films.", "g_per_cm3": 6.07}, "thermal_conductivity": {"method": "Calculated by the harmonic theory of Allen and Feldman, in r²SCAN+rVV10 without spin, by our plane-wave PAW DFT code. That relaxed the cell's atoms again at its volume, to 0.003 eV/Å, and found its force constants by perturbation theory, at 500 eV and Γ. They were interpolated to 4×4×4 wavevectors, with the long-ranged forces of the Born charges. A mode's diffusivity sums its couplings to the others by the heat flux, and we gave that sum's delta function a Gaussian's standard deviation of 0.97 meV, which is four spacings of the lower half of the modes. The modes have Bose–Einstein statistics, and the structure is frozen at every temperature. Anharmonicity, the long free paths of sound waves, any electrons' heat and a film's interfaces are left out.", "known_error": "It usually reads low, and it failed its check on films. For about 55 bulk oxide glasses at room temperature, it gave a median 0.8 of the measured value, and 0.65 to 1.1 for eight in ten. About a quarter of those were measured as diffusivities, which we multiplied by our own heat capacities. For 19 oxide and nitride films the median was 0.8 too, but that range was 0.5 to 1.6, and it predicted the changes between one laboratory's films no better than assuming none. In–Zn and In–Ga–Zn oxides read 0.45 to 0.75, and no oxide of Hf or Zr could be checked. Other temperatures are nearly unchecked, and the cold values can be much lower still, as Si₃N₄'s was at 100 K.", "cautions": ["Some of these results are doubtful; see the notes after them."], "at_300_k_w_per_m_k": 0.813, "along_x_y_and_z_at_300_k_w_per_m_k": [0.807, 0.787, 0.843], "by_temperature_w_per_m_k": {"100 K": 0.465, "150 K": 0.605, "200 K": 0.702, "250 K": 0.767, "300 K": 0.813, "400 K": 0.867, "500 K": 0.896, "600 K": 0.913}, "notes_on_the_results": {"cautions": ["In this cell, some interpolated modes away from Γ are imaginary, and are left out."]}}, "dielectric_response": {"method": "Perturbation theory in r²SCAN+rVV10 by our DFT code, on a shifted 2×2×2 mesh, with the ions' part from the harmonic modes at Γ. One soft mode can dominate that part in a cell.", "known_error": "These weren't themselves checked against measurements. In 356 oxide cells both constants were a median 2% above those of a method in VASP, whose static constant erred by about 25% against measured oxides. That one was 1.6 to 1.8 times too high for five of nine films with much La or Zr, and only 0.4 to 0.6 of the four highest measured constants, those of Nb₂O₅, SrTa₂O₆, LaLuO₃ and a bismuth borate.", "electronic_dielectric_constant": 4.33, "static_dielectric_constant": 18.6, "mean_born_charges_e": {"O": -2.07, "Sn": 3.95, "Zn": 2.14}}, "notes_on_the_results": {"remarks": ["1 of the 6 melts showed Bragg peaks at first, and ended amorphous only when cooled again, faster."]}, "run_times": ["r²SCAN+rVV10 relaxation, perturbation theory with a field and Allen–Feldman sums in our DFT code (102 atoms): 817 s on 16 vCPUs (AMD EPYC)."]}